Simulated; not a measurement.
{"formula": "Sc2Ti2O7", "space_group": "C2/m", "property": "band gap under pressure", "method": {"name": "r²SCAN, from cells of slightly less and more volume with the shape and atoms relaxed, at 0 K", "program": "dft", "known_error": "In our tests of r²SCAN on nine mostly stiff crystals without moments, the gap's dE/d ln V was on average 1.0 eV from the measured one and its dE/dP 7 meV per GPa, though a soft crystal's error per GPa can be many times that."}, "notes": ["The remaining notes are on the crystal's structure and ground state.", "In a wide-gap oxide of Ti, V, Nb, Ta, Mo or W, the gap in r²SCAN is typically 0 to 15% below the measured edge of absorption, by our tests."], "caution": "Some of these results are doubtful; see the notes after them.", "structure": {"cell": {"a": 6.365, "b": 8.891, "c": 5.171, "beta": 100.38}, "sites": [["Sc", "4g", 0, 0.3126, 0], ["Ti", "4i", 0.2541, 0, 0.395], ["O", "2c", 0, 0, 0.5], ["O", "4i", 0.4318, 0, 0.7314], ["O", "8j", 0.2288, 0.1724, 0.1996]], "relaxed_in": "r²SCAN", "starting_structure": "a calculated one from the Materials Project"}, "values": {"gap_slope_with_pressure_meV_per_GPa": 7.9, "gap_slope_with_log_volume_eV": -1.13, "least_direct_gap_slope_with_log_volume_eV": null, "hydrostatic_bulk_modulus_GPa": 143}, "ground_state": {"method": "r²SCAN", "program": "dft", "energy_above_hull_meV_per_atom": 10, "band_gap_eV": 4.19, "magnetic_order": "none"}, "notes_on_the_results": {"notes": ["With 2% less and more volume (steps of 0.02 in ln V), and the shape and atoms relaxed, the pressure changes by +2.90 and −2.80 GPa, which is a bulk modulus of 143 GPa. Each 1% of volume changes a by 0.15%, b by 0.54% and c by 0.35%, and the angles too.", "The r²SCAN gap changes by +20 meV when squeezed and by −25 meV when stretched, so dE/d ln V is −1.13 eV and dE/dP is 7.9 meV per GPa.", "The least direct gap changes by +7 meV when squeezed and by −26 meV when stretched. Those make no single slope. The squeezed side alone gives a dE/d ln V of −0.35 eV and the stretched side −1.28, and neither counts as a result."]}, "run_times": {"this_property": ["r²SCAN relaxation in a fixed cell, 7 runs (11 atoms, 288 k-points): from 9 s (1 step) to 43 s (5 steps) on 16 vCPUs, summing to 2.3 min.", "r²SCAN single point with band energies, 3 runs (11 atoms, bands at 69 k-points): from 7 s to 8 s (both of those: 75 k-points) on 4 vCPUs (AMD EPYC), summing to 22 s.", "Together these used 38 vCPU-minutes."]}}